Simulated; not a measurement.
{"formula": "NaSF5", "space_group": "Pnma", "property": "spin–orbit splittings at the band edges", "method": {"name": "r²SCAN with spin–orbit coupling", "program": "dft", "known_error": "In our tests on 11 semiconductors with no atom heavier than tellurium, r²SCAN's split-off energies were typically 5% under the measured ones (in Carrier and Wei, arXiv:cond-mat/0403409), while its gaps are usually too narrow, and its spin splittings have had only one test against measurement (Sakano et al., arXiv:1205.3005)."}, "notes": ["The bands, and so the gap, were made self-consistent with spin–orbit coupling, with no atom moved.", "The crystal has an inversion, which with time reversal keeps every level twofold, so no band's spins are split.", "Coordinates of k are in the reciprocal axes of the conventional cell.", "The remaining notes are on the crystal's structure and ground state.", "The gap of a halide in r²SCAN is typically 25 to 35% too narrow, by our tests."], "structure": {"cell": {"a": 9.467, "b": 5.63, "c": 7.345}, "sites": [["Na", "4c", 0.0072, 0.25, 0.1594], ["S", "4c", 0.2741, 0.25, 0.8753], ["F", "4c", 0.3156, 0.25, 0.0862], ["F", "8d", 0.1017, 0.5369, 0.3502], ["F", "8d", 0.146, 0.027, 0.948]], "relaxed_in": "r²SCAN", "starting_structure": "a guess, made by putting other elements into another crystal's structure, and relaxing or resizing it with learned potentials"}, "values": {"r²SCAN_gap_without_the_coupling_eV": 5.81, "r²SCAN_gap_with_the_coupling_eV": 5.81, "valence_top_at": "near k = (0, 0.17, 0)", "conduction_bottom_at": "near k = (0, 0, 0.25)", "valence_spin_splitting_meV": 0, "valence_spin_splitting_coefficient_α_eV_Å": 0, "conduction_spin_splitting_meV": 0, "conduction_spin_splitting_coefficient_α_eV_Å": 0}, "ground_state": {"method": "r²SCAN", "program": "dft", "energy_above_hull_meV_per_atom": 60, "magnetic_order": "none"}, "notes_on_the_results": {"notes": ["Without the coupling, neither edge is a threefold level that lies clear of the other bands, so no split-off energy is given."]}, "run_times": {"this_property": ["r²SCAN+SOC single point with band energies (28 atoms, 24 k-points, with a search for the band edges over many further k-points): 29 s on 16 vCPUs (Intel Xeon)."]}}